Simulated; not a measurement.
{"formula": "MnNi2Pd", "space_group": "P4/mmm", "property": "magnetocrystalline anisotropy and orbital moments", "method": {"name": "r²SCAN with spin–orbit coupling, in the projected form, by second variation, summed by tetrahedra", "program": "dft", "known_error": "On 20 ferromagnetic metals in our tests, given their measured structures and orders, it had the measured easy direction for 16 and the anisotropy constant within a factor of two for 10, but another order can reverse its sign. r²SCAN has no unique form for spins that can tilt. On 60 random magnets with small cells, in the DFT code but with smearing, older PAW data and coarser k-meshes, the spin–orbit part in its multicollinear form, which we trust less, differed from the projected form's by a median of 21%, and had the other sign for 6. In the projected form, second variation came within 10% of self-consistent runs for 56 of the 58 of those that had both."}, "notes": ["The anisotropy is for 0 K, and includes the dipolar energy. We haven't tested the orbital moments against measurements.", "The remaining notes are on the crystal's structure and ground state.", "r²SCAN can give a metal moments that are too large, or that the real one lacks, and can choose the wrong order."], "values": {"anisotropy_constant_MJ_per_m3": -0.43, "anisotropy_energy_meV_per_magnetic_atom": -0.044, "easy_plane_at_right_angles_to": "c", "direction_is_clear_of_the_k_point_error": true, "field_that_turns_it_out_of_the_plane_T": 0.83, "spin_magnetisation_T": 1.28, "orbital_moments_μB": {"spins along c": {"Mn": 0.008, "Ni": 0.046, "Pd": 0.018}, "spins along a": {"Mn": 0.012, "Ni": 0.045, "Pd": 0.022}}}, "structure": {"cell": {"a": 3.693, "c": 3.658}, "sites": [["Mn", "1a", 0, 0, 0], ["Ni", "2e", 0, 0.5, 0.5], ["Pd", "1c", 0.5, 0.5, 0]], "relaxed_in": "r²SCAN", "starting_structure": "a calculated one from the Alexandria database"}, "ground_state": {"method": "r²SCAN", "program": "dft", "energy_above_hull_meV_per_atom": 61, "magnetic_order": "ferromagnetic"}, "notes_on_the_results": {"notes": ["Spin–orbit coupling is added to the collinear state by second variation. In r²SCAN the spin moments within atomic spheres are Mn 3.79, Ni 0.79, Pd 0.29 μB. The magnetic atoms are taken to be those of Mn and Ni.", "The spins lie in the plane at right angles to c. Along c they cost 0.044 meV per magnetic atom more, so K = −0.43 MJ/m³, to within about 0.03 from the k-points and how they are summed.", "In meV per magnetic atom, the energy along a less that along c is made of −0.046 from spin–orbit coupling in second variation with smearing, −0.005 from removing the smearing and +0.007 from the dipolar fields between the atoms (without a sample's shape). Half the change in each element's spin–orbit energy is Mn +0.025, Ni −0.057, Pd −0.012. That splits what two elements cause together equally between them, and would add up to the first part if second order were exact.", "Orbital moments are means over a site's atoms, projected on orthogonalised (Löwdin) atomic orbitals, in second variation, and positive where parallel to the atom's spin.", "As a magnet it has no easy axis, and so no magnetic hardness.", "The dipolar part is summed over the spin density of the run without spin–orbit coupling. It leaves out each atom's field on itself, taking an atom to be all the points that lie nearest to it.", "In its projected form, r²SCAN sees the spin density only along the direction that is being tested, so a tilt of the spins away from that direction has no exchange field.", "The finest k-mesh has 5,488 points. The directions' energies are summed on it by tetrahedra, which have no smearing but converge more slowly with the k-mesh. The density, the spin and orbital moments and the elements' shares have a Gaussian smearing of 0.1 eV. The PAW data and the cutoff, of 528 eV, are the defaults of the DFT code."]}, "run_times": {"this_property": ["r²SCAN single point (4 atoms, 686 k-points, spin-polarised): 7 s on 4 vCPUs (Intel Xeon).", "NumPy and SciPy, dipolar sum over the spin density: 1 s on 4 vCPUs (Intel Xeon).", "r²SCAN single point with force-theorem magnetic anisotropy, continued from the converged state (4 atoms, 686 k-points, 5,488-point k-mesh for the non-self-consistent bands, spin-polarised): 46 s on 4 vCPUs (Intel Xeon).", "Together these used 3.6 vCPU-minutes."]}}